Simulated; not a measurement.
{"step": "Ti(N(CH3)2)2(Cp)* → Ti(N(CH3)2)2* + (Cp)*", "abbreviations": {"Cp": "cyclopentadienyl, C5H5"}, "face": "C49-TiSi₂(021)", "about": "Part of a network of reactions for the thermal atomic layer deposition of TiSi2 on itself. The slab was cut from the crystal at rev-vdW-DF2's lattice (a = 3.537, b = 13.585, c = 3.572 Å), and is 8.6 Å thick, with its lowest 56% of atoms held and Si outermost. In rev-vdW-DF2 it had the lowest surface energy, by only 0.1%, of 34 endings of 9 low-index faces that aren't polar, each in its smallest cell, at chemical potentials midway between those of the film's equilibria with its two neighbouring solids. In rev-vdW-DF2's tests of this slab with Cl, CO and an adatom, a finer k-mesh than the energies' moved an energy of adsorption by up to 0.010 eV (0.7%), a wider cell (where the site was the same) by 0.01 eV (0.8%), and more held layers by 0.04 eV (3.3%), where the percentages are of those energies' mean size. By rev-vdW-DF2's static energies this ending would take up more Si even at the film's Si-poor limit, so a lone fragment here binds to a face that would probably be partly covered. The solid TiSi2 of a cycle's reactions is the usual form, against which this one's static energy is -0.015 eV an atom in rev-vdW-DF2. The film is taken to be this form of the crystal, though it may grow in another, or be amorphous.", "method": "Plane-wave PAW DFT in our DFT code. rev-vdW-DF2 made the structures and vibrations, from starts that learned potentials proposed, and r²SCAN+rVV10, optB88-vdW and RPBE are single points on those structures. optB88-vdW is close kin to rev-vdW-DF2, so their agreement shows little, and RPBE has no dispersion, so it binds large fragments too weakly. A star marks what is adsorbed. Each fragment is alone in its cell on a clean face, where a film that grows is crowded and rough. Energies are electronic, with no zero-point energy unless they say so. The slab is Ti42Si84, with its lowest 70 atoms held, in a cell of 1.90 nm² by 27.5 Å, with a dipole correction. Its k-mesh is 2×2 shifted for structures and 2×2 shifted for energies, which are extrapolated from a Gaussian smearing of 0.2 eV. Each energy had a search for lower electronic states. rev-vdW-DF2's also tested for a magnet, and the other methods have spin only where it found one. Wavenumbers are with the slab held still, so by the reduced mass the stretch of a bond to one of its atoms is too low, by up to about half where that atom is much the lighter. Reactants and products are each at their lowest found, and apart, from runs that aren't among those timed here. Atoms count as bonded within 1.22 times the sum of their covalent radii plus 0.1 Å, and hollows of different stacking aren't told apart.", "search": "The learned potential PET-MAD began 32 scans, and refined the lowest. Another learned potential climbed from 32 copies of the lowest tops. DFT tried 1 of the lowest paths, and a lower one may exist. Moves between sites and conformers are taken to be faster than the step. One calculator jumped between all these structures, which is the likely cause of any warning on its trajectory's energy.", "known_errors": ["Against 15 barriers of small molecules on Ru, Rh, Ir and NiAl, derived from measurements (three are those of functionals that match molecular beams, one of them RPBE), the mean absolute error was 0.41 eV (46% of the mean size) in rev-vdW-DF2, 0.50 (55%) in r²SCAN+rVV10, 0.35 (39%) in optB88-vdW and 0.16 (18%) in RPBE. On average rev-vdW-DF2 put the 7 from the gas 0.56 eV (77%) too low, the 5 splittings on the surface 0.29 eV (31%) too low and the 3 recombinations 0.28 eV (22%) too high. In rev-vdW-DF2, 29 differences between them of over 0.2 eV (0.87 on average) were 58% off, and 86% had the right sign. So rev-vdW-DF2 missed our pass mark (0.2 eV and 25%, with differences under 50% off and 85% right in sign). RPBE met it. Trends between faces are barely tested. No measured case had a halogen, a precursor or a large ligand, or was on Mo or a silicide.", "In all 26 whole reactions that were checked against tabulated enthalpies (of metal halides, carbonyls and RuO₄), all four methods put the way from the gaseous precursor to the film too far uphill, by a mean 1.6 to 1.9 eV a molecule (47% to 57% of the mean size). Their spread doesn't show this error, and how it's shared among the steps is unknown.", "A random 162 steps were searched again on PET-MAD alone, about three times as hard and from another seed. In rev-vdW-DF2 its top was over 0.1 eV lower (about 14% of a typical barrier) in 24, and that much higher in 11. Only 10 of the lower ones were converged saddles that lead to the products, and those were at most 0.5 eV lower.", "As a test of the program alone, VASP made r²SCAN+rVV10 single points on the same structures for 1099 steps of smaller fragments without spin. Its barriers differed from our DFT code's by a mean 0.004 eV (0.6% of their mean size), and by at most 0.03."], "outcome": "On the lowest proposed path DFT couldn't converge this step's saddle, so the barrier is only an estimate, which may be too high or too low. The top is no stationary point: DFT relaxed it with its reacting coordinates held where PET-MAD's path was highest, and with springs on any other bond within the adsorbate that was about to part. ", "reaction_energy_eV": {"rev-vdW-DF2": 0.28, "r²SCAN+rVV10": 0.35, "optB88-vdW": 0.29, "RPBE": 0.0, "range": "0.35 eV, 152% of their mean size (0.07 eV without RPBE)", "signs": "too near zero to tell"}, "in_rev-vdW-DF2": {"apart": {"Ti(N(CH3)2)2(Cp)*": "Ti to 4 Si and 1 Ti; N to 1 Si (×2)", "Ti(N(CH3)2)2*": "Ti to 4 Si and 2 Ti; N to 1 Si", "(Cp)*": "C to 1 Si"}, "at_the_top": {"bonds_to_the_slab_Å": {"Ti1–Si(s)": [2.59, 2.62, 2.63, 2.72], "Ti1–Ti(s)": [2.79, 2.81], "N6–Si(s)": [1.88], "N15–Si(s)": [1.9], "C26–Si(s)": [2.14]}, "own_bonds_Å": {"Ti1–N6": 2.22, "C2–N6": 1.48, "N6–C7": 1.48, "Ti1–N15": 2.27, "C11–N15": 1.48, "N15–C16": 1.48, "C20–C22": 1.44, "C22–C24": 1.38, "C24–C26": 1.46, "C20–C28": 1.38, "C26–C28": 1.47}, "bader_charge_e": -0.73, "bader_charges_e": {"Ti1": 1.21, "C2": 0.29, "N6": -1.39, "C7": 0.29, "C11": 0.3, "N15": -1.36, "C16": 0.3, "C20": -0.03, "C22": -0.04, "C24": -0.08, "C26": -0.38, "C28": -0.1}, "work_function_eV": {"clean": 4.95, "with_it": 4.08}, "d_band_centre_of_the_bonded_atoms_when_clean_eV": 1.02, "largest_move_of_a_slab_atom_Å": 0.28, "wavenumbers_cm-1": "41 61 82 97 101 116 123 154 159 165 176 189 199 220 230 251 258 264 269 279 290 311 320 377 393 477 488 556 605 681 736 794 802 833 856 879 886 890 961 988 1011 1013 1041 1066 1071 1074 1099 1101 1102 1123 1129 1197 1199 1219 1279 1365 1378 1381 1391 1403 1407 1414 1423 1426 1432 1434 1443 1450 1452 1494 2893 2898 2901 2902 2951 2953 2959 2963 3002 3013 3019 3020 3030 3037 3105 3121 3133", "structure_Å": "Ti1 0.00 0.00 0.76; C2 2.72 -0.77 2.25; H3 3.80 -0.55 2.36; H4 2.63 -1.69 1.66; H5 2.29 -0.94 3.25; N6 2.03 0.35 1.58; C7 2.21 1.57 2.39; H8 1.72 1.44 3.37; H9 3.28 1.77 2.57; H10 1.78 2.44 1.88; C11 -2.22 -1.38 2.75; H12 -2.88 -0.70 2.21; H13 -2.75 -2.32 2.96; H14 -1.94 -0.91 3.71; N15 -1.00 -1.65 1.95; C16 -0.13 -2.54 2.74; H17 0.17 -2.04 3.68; H18 0.77 -2.80 2.17; H19 -0.66 -3.48 2.99; C20 -2.70 1.92 3.17; H21 -3.27 1.17 3.72; C22 -3.21 3.21 2.80; H23 -4.21 3.58 3.02; C24 -2.22 3.90 2.13; H25 -2.24 4.94 1.81; C26 -1.05 3.03 1.99; H27 -0.06 3.49 2.12; C28 -1.40 1.82 2.75; H29 -0.71 1.00 2.99; Si(s) 0.36 0.67 -1.86; Ti(s) 0.94 -1.83 -1.13; Ti(s) -2.11 0.08 -1.09; Si(s) 2.39 0.46 -0.26; Si(s) -0.75 2.38 -0.03; Si(s) -1.33 -2.14 0.15"}}, "notes": ["Whatever has over nine atoms other than H is in a wider cell than the rest. Each energy is taken against its own cell's clean slab."], "run_times": ["a search for a fragment's poses with the learned potential PET-MAD (155 atoms): 1,596 s on 16 vCPUs (AMD EPYC).", "a search for a step's saddles with the learned potential PET-MAD (155 atoms): 2,667 s on 16 vCPUs (AMD EPYC).", "rev-vdW-DF2 search for a saddle and its ends in our DFT code, with the learned potential PET-MAD choosing the steps (155 atoms): 2,698 s on 16 vCPUs (Intel Xeon).", "rev-vdW-DF2 relaxation of a slab in our DFT code (126 atoms): 64 s on 16 vCPUs (AMD EPYC).", "rev-vdW-DF2 single point on a slab in our DFT code, with a search for lower electronic states, 3 runs (126 to 155 atoms): 142 to 1,377 s each on 16 vCPUs (AMD EPYC, Intel Xeon).", "r²SCAN+rVV10 single point on a slab in our DFT code, with a search for lower electronic states, 2 runs (126 to 155 atoms): 318 to 378 s each on 16 vCPUs (Intel Xeon).", "optB88-vdW single point on a slab in our DFT code, with a search for lower electronic states, 2 runs (126 to 155 atoms): 124 to 140 s each on 16 vCPUs (Intel Xeon).", "RPBE single point on a slab in our DFT code, with a search for lower electronic states, 2 runs (126 to 155 atoms): 38 to 93 s each on 16 vCPUs (AMD EPYC, Intel Xeon).", "searches for saddles and their ends with a learned potential, and not DFT (155 atoms): 37 s on one shared H100.", "rev-vdW-DF2 force constants of an adsorbate by finite differences in our DFT code, 5 runs (155 atoms): 1,217 to 4,105 s each on 16 vCPUs (AMD EPYC, Intel Xeon)."]}